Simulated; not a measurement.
{"formula": "K2ZnI4", "space_group": "P2_1", "property": "orbital make-up of the electronic states", "method": {"name": "r²SCAN+rVV10, with Löwdin's projections of the states", "program": "our DFT code", "known_error": "In our tests on 61 crystals, our DFT code and VASP agreed within 0.05 eV on a centre and 1 point on a share nine times in ten, but another choice of orbitals often changes a share by 10 to 60% of itself, and typically moves a centre by 0.1 eV, or by 0.3 for an early metal's d and 0.7 for a metal's p."}, "notes": ["Our DFT code projects the states on free atoms' orbitals, made orthogonal by Löwdin's method, and our own script averages over energy, so counts and shares are approximate.", "A shell's centre is the mean energy of the middle 80% of its filled states, over all its element's atoms, and its marks are the means around their 10% and 90% points. Its count includes its share of the bonds, so a formally empty shell has one too.", "In our tests against measurement (in arXiv:1505.05245 and arXiv:2007.11150), r²SCAN put the d states of Zn and Cd 1.6 to 3.2 eV too high.", "Energies are from the valence-band top, and states are counted down to −17 eV. A shell may have gaps between its marks, so its centre is a mean and needn't be a level. Weight in a distant band can pull a mark far out, and the centre too.", "The shares of the highest filled and the lowest empty state are means over any states that are degenerate with them. Those within 0.3 eV can differ, since a flatter band nearby can outweigh that state.", "These states are calculated without spin–orbit coupling, which would split I 5p.", "The remaining notes are on the crystal's structure and ground state.", "The gap of a halide in r²SCAN+rVV10 is typically 25 to 35% too narrow, by our tests.", "With spin–orbit coupling a gap in r²SCAN+rVV10 is usually too narrow, so it needn't be nearer the real one than the gap without."], "caution": "Some of these results are doubtful; see the notes after them.", "structure": {"cell": {"a": 7.764, "b": 8.094, "c": 9.316, "beta": 107.72}, "sites": [["K", "2a", 0.2258, 0, 0.0562], ["K", "2a", 0.2545, 0.9954, 0.5644], ["Zn", "2a", 0.2192, 0.5435, 0.8016], ["I", "2a", 0.0299, 0.2717, 0.7516], ["I", "2a", 0.0292, 0.2763, 0.2646], ["I", "2a", 0.407, 0.5754, 0.0848], ["I", "2a", 0.4133, 0.5692, 0.6176]], "relaxed_in": "r²SCAN+rVV10", "starting_structure": "a calculated one from the Open Quantum Materials Database"}, "values": {"filled_shells": {"K 3p": {"electrons_per_atom": 6.0, "centre_eV": -12.78, "lower_mark_eV": -12.9, "upper_mark_eV": -12.6}, "Zn 3d": {"electrons_per_atom": 10.0, "centre_eV": -5.94, "lower_mark_eV": -6.0, "upper_mark_eV": -5.9}, "I 5p": {"electrons_per_atom": 5.6, "centre_eV": -1.13, "lower_mark_eV": -2.6, "upper_mark_eV": -0.3}}, "shares_within_0.3_eV_of_the_valence_band_top_percent": {"I 5p": 98, "Zn 3d": 1, "the rest": 1}, "shares_within_0.3_eV_of_the_conduction_band_bottom_percent": {"I 5p": 25, "the rest": 75}, "shares_of_the_highest_filled_state_percent": {"I 5p": 97, "Zn 3d": 2, "the rest": 1}, "shares_of_the_lowest_empty_state_percent": {"I 5p": 19, "the rest": 81}}, "ground_state": {"method": "r²SCAN+rVV10", "program": "our DFT code", "energy_above_hull_meV_per_atom": 0, "magnetic_order": "none"}, "notes_on_the_results": {"notes": ["The highest energy at which K 3p holds most of the states is −12.60 eV, and the next band begins 0.70 eV above that.", "The rest of the states lies in shells that aren't named, such as most elements' outer s, or in no orbital, as between the atoms. At the conduction-band bottom it is so large that the named shells are a poor description. Most metals' empty p shells aren't projected on, so their neighbours' counts and shares take in part of that weight."]}, "run_times": {"this_property": ["Our DFT code, r²SCAN+rVV10 single point with density of states (14 atoms, 36 k-points, 392-point k-mesh for the density of states): 3.7 min on 16 vCPUs (Intel Xeon)."]}}